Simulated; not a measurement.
{"formula": "HgCo2Cl6", "space_group": "C2/c", "property": "relaxed structure and formation energy", "method": {"name": "r²SCAN+U+rVV10 (U = 2.3 eV on Co)", "program": "dft", "known_error": "On oxides and halides with a U in our tests, it missed measured formation enthalpies by 0.03 eV per atom and volumes by 2% on average. Its competing phases and elements may have used any of our builds. Put on one zero, their energies agreed within 0.13 meV per atom in nine of ten, but about one magnetic run in fifty ended in another state."}, "notes": ["A learned potential took the relaxation's first steps, and DFT finished it. No distortion of lower symmetry was looked for, except any that an order of spins or orbitals brings, so the crystal may be unstable against one.", "The values with spin–orbit coupling rest on a further run, with no atom moved and the spins started along c. All the others leave it out.", "The hull is built from a list of measured and predicted phases of these elements, in the same method. Most of those were relaxed by a learned potential and then loosely by DFT, which in a few left the potential's cell as it was.", "The energies of the metals with a U, and of O₂, F₂ and Cl₂, each have a shift that is fitted to measured formation enthalpies.", "A label such as Cl1 counts that element's sites, in the structure's order.", "The formation energy is relative to solid Hg, Co's fitted energy and Cl₂'s fitted energy.", "Our list of phases has no other structure of this formula, so none was compared.", "In our tests on five chlorides and bromides, the gap in r²SCAN with a U was up to 1.5 eV too narrow.", "r²SCAN+U+rVV10 can choose the wrong magnetic order, or give one to a crystal that really has none."], "caution": "Some of these results are doubtful; see the notes after them.", "values": {"formation_energy_eV_per_atom": -0.89, "energy_above_hull_meV_per_atom": 74, "band_gap_eV": 2.71, "gap_is_direct": false, "least_direct_gap_eV": 2.85, "density_g_per_cm3": 3.91, "volume_Å3_per_atom": 25.09, "magnetic_order": "antiferromagnetic", "kind_of_order_is_decided_in_this_method": true, "net_moment_μB_per_formula_unit": 0.0, "formation_energy_with_spin_orbit_eV_per_atom": -0.887, "band_gap_with_spin_orbit_eV": 2.71, "dimensions_of_bonding": 3, "is_polar": false, "nearest_neighbours_Å": {"Co–Cl": 2.26, "Hg–Cl": 2.51}, "neighbours": {"Hg": "4 Cl (2 at 2.51 and 2 at 2.58 Å) [HgCl₄, with angles of 94, 105, 128 and 134°]", "Co": "4 Cl (1 at 2.26, 1 at 2.27 and 2 at 2.29 Å) [CoCl₄ tetrahedron, angles 104 to 116°]", "Cl1": "1 Co at 2.26 Å and 1 Hg at 2.58 Å (Co–Cl–Hg 119°)", "Cl2": "1 Co at 2.27 Å and 1 Hg at 2.51 Å (Co–Cl–Hg 107°)", "Cl3": "2 Co at 2.29 Å (107° apart)"}, "shortest_distances_of_other_pairs_Å": {"Co–Co": 3.69, "Hg–Co": 3.84}, "lowest_mixture_of_other_formulas": [{"formula": "CoCl2", "space_group": "R-3m", "share_of_atoms": 0.667, "formation_energy_eV_per_atom": -1.06, "structure_is_from": "the Materials Project"}, {"formula": "HgCl2", "space_group": "Pnma", "share_of_atoms": 0.333, "formation_energy_eV_per_atom": -0.77, "structure_is_from": "the Materials Project"}], "energy_above_that_mixture_meV_per_atom": 74}, "structure": {"cell": {"a": 13.14, "b": 11.636, "c": 6.361, "beta": 111.76}, "sites": [["Hg", "4e", 0, 0.1689, 0.25], ["Co", "8f", 0.1938, 0.4192, 0.2721], ["Cl", "8f", 0.122, 0.0718, 0.6219], ["Cl", "8f", 0.1301, 0.2525, 0.084], ["Cl", "8f", 0.1282, 0.419, 0.5592]], "relaxed_in": "r²SCAN+U+rVV10 (U = 2.3 eV on Co)", "before_relaxation": {"source": "a calculated one from the Alexandria database", "space_group": "C2/c", "cell": {"a": 13.735, "b": 13.668, "c": 6.318, "beta": 114.33}, "sites": [["Hg", "4e", 0, 0.2136, 0.25], ["Co", "8f", 0.2175, 0.4234, 0.3085], ["Cl", "8f", 0.1086, 0.0982, 0.5961], ["Cl", "8f", 0.1215, 0.297, 0.0927], ["Cl", "8f", 0.1713, 0.4338, 0.6132]]}}, "notes_on_the_results": {"notes": ["The crystal's relaxation moved far from the starting structure.", "Through its 4 Cl, Hg shares corners with 4 Co. Through its 4 Cl, Co shares corners with 2 Hg and 2 Co (Co–Cl–Co 107°).", "Occupations of the d shells' natural orbitals, out of 1 for each spin, with U = 2.3 eV on Co: Co, majority 1.00 × 4, 0.99 and minority 0.99 × 2, 0.12, 0.11, 0.10.", "The electrons with a U may settle in several states, and this is the lowest that a search found in this cell.", "The band gap is indirect, from the zone-boundary point k = (1, 0, −0.5) to Γ. The least direct gap lies at Γ. Here k is in the reciprocal axes of the conventional cell."]}, "run_times": {"relaxation_and_ground_state": ["The learned potential PET-OMat, first guess at the structure, which DFT may not use (18 atoms): 9 s on 4 vCPUs (AMD EPYC).", "r²SCAN+U+rVV10 single point, 22 runs (spin-polarised): from 9 s (18 atoms, 24 k-points) to 51 s (18 atoms, 90 k-points) on 16 vCPUs, summing to 7.5 min.", "r²SCAN+U+rVV10 single point, 3 runs (18 atoms, light settings): from 18 s (24 k-points) to 27 s (12 k-points, spin-polarised) on 4 vCPUs (Intel Xeon), summing to 65 s.", "r²SCAN+U+rVV10 search for the lowest filling of the orbitals, 2 runs (18 atoms, 9 k-points, spin-polarised, light settings): 98 s to 4.1 min each on 4 vCPUs (Intel Xeon).", "r²SCAN+U+rVV10 relaxation, 2 runs (18 atoms, spin-polarised): 33 s (24 k-points, 2 steps) and 56 s (18 k-points, 12 steps) on 16 vCPUs (Intel Xeon).", "r²SCAN+U+rVV10 single point with band energies, 3 runs (18 atoms, spin-polarised): from 21 s (18 k-points, bands at 12 k-points) to 63 s (90 k-points, bands at 67 k-points) on 16 vCPUs, summing to 2.0 min.", "r²SCAN+U+rVV10+SOC single point with band energies (18 atoms, 18 k-points, bands at 12 k-points): 33 s on 16 vCPUs (AMD EPYC).", "Together these used 3.5 vCPU-hours."]}}